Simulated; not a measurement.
{"material": "Pm-3m TbHg(100) on I-43d Y₂C₃(100)", "family": "joints between two conductors", "design": {"substrate": "Y2C3", "film": "TbHg", "fit": 1}, "method": "One abrupt interface between two stoichiometric slabs in vacuum, at 0 K, with the film strained to the substrate. Indices are on the axes of each space group's standard setting. Each crystal was relaxed beforehand in r²SCAN+rVV10 in VASP. The learned potential PET-MAD ranked its faces and endings, and with D3 chose the arrangement, and but for magnetic metals and some other magnets set the film's thinning and inner displacements and each slab's far face, which DFT holds as they are. r²SCAN+rVV10 in our DFT code (PAW, 480 eV, dipole correction) relaxed up to 6 Å on each side of the interface, and the same atoms of each slab alone, for up to three pairs of endings. The values are those of the pair with the highest work of separation less the cost of its two cuts, which is the potential's less what the bare slabs gain in DFT.", "check_against_measurements": {"summary": "The works were compared with published values for 30 pairs. The 6 pairs of solid elements, whose values rest on estimated surface energies, were 0.27 J/m² off (root mean square), but the 24 of a metal on a carbide, nitride or boride, mostly measured as liquid drops and then raised by 28% (the median by which the solid metals' calculated surface energies exceed their liquids' measured surface tensions), were 1.3 J/m² too high on average, and their differences hardly beat predicting none (1.15 against 1.26 J/m²). The work functions of 41 faces, nearly all of elements, were 0.31 eV off, and 0.11 eV too low on average. Works between other compounds, and the distance, are unchecked. About a fifth of the library was added after this comparison: most of its magnets, ordered alloys and semimetals, every crystal of over 24 atoms, and those with Pr, Nd or a noble gas.", "properties": {"work of separation": {"bar": "missed, with an error in a change of 1.18 J/m², against a bar of 0.45 and 1.44 for predicting no change", "least_change_taken_as_resolved": "1.45 J/m²"}, "contact potential": {"bar": "missed, with an error in a change of 0.41 eV, against a bar of 0.30 and 0.82 for predicting no change", "least_change_taken_as_resolved": "0.45 eV"}}}, "known_limit": "Where our DFT code holds a lanthanide's 4f shell in the core, it uses pslibrary's PAW files with an added f projector. That projector was set by agreement with VASP, so a repeat in VASP isn't wholly independent.", "warnings": ["The 4f electrons of Tb are held in the core, as for a trivalent atom, by pslibrary's PAW files with an added f projector that was set by agreement with VASP.", "Nothing tests how far the two crystals would react in time, or whether this interface could be grown. Other faces, endings or oxygen contents can give very different values."], "caution": "Some of these results are doubtful; see the notes after them.", "substrate": {"formula": "Y2C3", "space_group": "I-43d", "lattice_lengths_A": [8.221, 8.221, 8.221], "face": "(100)", "cells_in_the_ending": 1, "outer_planes_before_relaxing": "C₄, Y₂C at 0.4 Å, Y₂C at 1.7 Å, C₄ at 2.1 Å", "on_the_relaxed_bare_face": "each element's outermost atom lies at a depth of 0.0 Å for C and 0.5 Å for Y", "bare_work_function_eV": 3.71}, "film": {"formula": "TbHg", "space_group": "Pm-3m", "lattice_lengths_A": [3.695, 3.695, 3.695], "face": "(100)", "cells_in_the_ending": 1, "outer_planes_before_relaxing": "Tb, Hg at 1.8 Å", "on_the_relaxed_bare_face": "each element's outermost atom lies at a depth of 0.0 Å for Tb and 1.5 Å for Hg", "note": "The lattice lengths are the unstrained crystal's, and the bare levels the strained film's.", "bare_work_function_eV": 3.42}, "fit": "5 cells of TbHg(100) on 1 of Y₂C₃(100), with [02-1] along [001], in 67.6 Å² and 100 atoms; the film is strained by −0.5% and −0.5% in the plane and +0.7% along its normal", "values": {"work_of_separation_J_per_m2": 2.72, "shortest_distance_across_A": 2.32, "contact_potential_eV": -0.29}, "standard_errors": {}, "definitions": {"work_of_separation_J_per_m2": "The energy to part the interface into two relaxed slabs, with the film still strained.", "shortest_distance_across_A": "The shortest distance between an atom of the substrate and one of the film.", "contact_potential_eV": "The film's work function less the substrate's, on the bare faces that join."}, "search": ["the learned potential PET-MAD, with D3's dispersion, relaxed 96 placings of 6 pairs of endings, and has a work of separation of 2.90 J/m² for this one", "Y₂C₃ ends, before relaxing and in one cell of its face, in C₄, Y₂C at 0.4 Å, Y₂C at 1.7 Å, C₄ at 2.1 Å", "TbHg ends, before relaxing and in one cell of its face, in Tb, Hg at 1.8 Å", "the potential has no spin, and was given Y in place of Tb"], "other_endings": ["in the same DFT with Y₂C₃ ending in C₂, Y₂C at 0.4 Å, Y₂C at 1.7 Å, C₄ at 2.1 Å, which ranks 0.12 J/m² behind: contact potential +0.55 eV and work of separation 2.56 J/m², with a bare work function of 2.86 eV for Y₂C₃ and Tb–C nearest across (its joined cell's furthest atom, of Tb, moved 1.45 Å; less sure, for a rearranged joined cell)", "in the same DFT with Y₂C₃ ending in Y₂C, Y₂C at 1.3 Å, C₄ at 1.7 Å, Y₂C at 2.1 Å, which ranks 0.46 J/m² behind: contact potential +0.50 eV and work of separation 2.20 J/m², with a bare work function of 2.92 eV for Y₂C₃ and Tb–C nearest across (its joined cell's furthest atom, of Tb, moved 0.86 Å)"], "bonding": "shortest distance across 2.32 Å (Tb–C, the film's atom first); contacts within 1.17 times their covalent radii and 0.7 Å of both atoms' shortest: Tb–C 26.6 per nm² at 2.32–2.78 Å", "structure": {"cell_A": [[8.221, 0.0, 0.0], [0.0, 8.221, 0.0], [0.0, 0.0, 40.32]], "symbols": "C Y Y Y Y C C C C C C Y Y Y Y C C C C C C Y Y Y Y C C C C C C Y Y Y Y C C C C C C Y Y Y Y C C C C C C Y Y Y Y C C C C C Hg Tb Hg Tb Hg Tb Hg Tb Hg Tb Hg Tb Hg Tb Hg Tb Hg Tb Hg Tb Hg Tb Hg Tb Hg Tb Hg Tb Hg Tb Hg Tb Hg Tb Hg Tb Hg Tb Hg Tb", "substrate_atoms": 60, "positions_from_the_learned_potential_A": [[2.16, 0.07, 7.0], [8.06, 7.52, 7.15], [4.55, 0.44, 7.4], [1.77, 2.4, 8.45], [2.54, 5.71, 8.5], [2.16, 8.15, 8.32], [8.18, 5.58, 8.61], [4.27, 2.48, 8.56], [0.42, 4.34, 8.53], [3.94, 3.76, 8.57], [6.69, 0.07, 8.77], [5.73, 5.91, 9.31], [6.68, 2.55, 9.24], [3.64, 0.37, 10.49], [0.42, 7.83, 10.39], [6.06, 0.14, 10.0], [3.74, 6.12, 10.73], [0.39, 2.1, 10.7], [2.38, 6.24, 10.83], [1.73, 1.9, 10.8], [6.18, 4.11, 11.1], [3.74, 3.71, 11.22], [0.42, 4.54, 11.21], [5.75, 6.55, 12.48], [6.56, 1.68, 12.41], [6.16, 4.12, 12.46], [4.11, 1.69, 12.83], [0.0, 6.53, 12.83], [4.11, 0.36, 12.83], [0.0, 7.86, 12.83], [2.06, 4.11, 13.2], [1.64, 1.64, 13.25], [2.47, 6.58, 13.25], [7.86, 4.51, 14.44], [4.49, 3.7, 14.47], [2.06, 4.04, 14.55], [7.83, 2.06, 14.9], [4.49, 6.15, 14.88], [6.51, 1.82, 14.89], [5.82, 6.43, 14.85], [2.06, 8.2, 15.23], [7.81, 7.78, 15.23], [4.52, 0.42, 15.24], [1.63, 2.49, 16.48], [2.52, 5.81, 16.5], [2.08, 0.04, 16.57], [0.05, 5.71, 16.91], [4.06, 2.49, 17.11], [7.92, 4.41, 16.96], [4.36, 3.81, 17.04], [6.19, 8.11, 17.75], [5.74, 5.78, 17.15], [6.55, 2.45, 17.23], [3.81, 0.5, 18.37], [0.41, 7.76, 18.3], [6.42, 0.58, 18.91], [3.71, 6.29, 19.13], [1.32, 2.35, 19.14], [2.39, 5.88, 19.03], [1.75, 1.22, 19.73], [1.62, 2.14, 33.32], [2.44, 7.89, 31.65], [1.62, 2.13, 29.77], [2.44, 7.89, 27.91], [1.62, 2.13, 26.05], [2.41, 7.86, 24.31], [1.91, 2.14, 22.4], [2.33, 7.45, 20.95], [3.26, 5.43, 33.32], [4.08, 2.96, 31.65], [3.26, 5.42, 29.77], [4.08, 2.96, 27.91], [3.26, 5.42, 26.05], [4.19, 2.92, 24.26], [3.41, 5.14, 22.48], [3.67, 3.79, 19.41], [6.55, 3.79, 33.32], [7.37, 1.32, 31.65], [6.55, 3.77, 29.77], [7.37, 1.31, 27.91], [6.55, 3.78, 26.05], [7.41, 1.36, 24.19], [6.34, 4.08, 22.02], [7.5, 1.61, 20.67], [8.19, 7.07, 33.32], [0.8, 4.61, 31.65], [8.2, 7.06, 29.77], [0.8, 4.6, 27.91], [8.2, 7.07, 26.05], [0.74, 4.57, 23.93], [7.99, 7.1, 22.37], [0.42, 4.61, 19.3], [4.9, 0.5, 33.32], [5.73, 6.25, 31.65], [4.91, 0.48, 29.77], [5.73, 6.24, 27.91], [4.91, 0.49, 26.05], [5.67, 6.3, 24.22], [4.81, 0.65, 22.31], [5.73, 6.75, 20.31]], "relaxed_positions_A": [[2.16, 0.07, 7.0], [8.06, 7.52, 7.15], [4.55, 0.44, 7.4], [1.77, 2.4, 8.45], [2.54, 5.71, 8.5], [2.16, 8.15, 8.32], [8.18, 5.58, 8.61], [4.27, 2.48, 8.56], [0.42, 4.34, 8.53], [3.94, 3.76, 8.57], [6.69, 0.07, 8.77], [5.73, 5.91, 9.31], [6.68, 2.55, 9.24], [3.64, 0.37, 10.49], [0.42, 7.83, 10.39], [6.06, 0.14, 10.0], [3.74, 6.12, 10.73], [0.39, 2.1, 10.7], [2.38, 6.24, 10.83], [1.73, 1.9, 10.8], [6.18, 4.11, 11.1], [3.74, 3.71, 11.22], [0.42, 4.54, 11.21], [5.75, 6.55, 12.48], [6.56, 1.68, 12.41], [6.16, 4.12, 12.46], [4.11, 1.69, 12.83], [0.0, 6.53, 12.83], [4.11, 0.36, 12.83], [0.0, 7.86, 12.83], [2.06, 4.11, 13.2], [1.64, 1.64, 13.25], [2.47, 6.58, 13.25], [7.86, 4.5, 14.46], [4.47, 3.75, 14.49], [2.05, 4.08, 14.56], [7.81, 2.07, 14.9], [4.48, 6.17, 14.88], [6.49, 1.79, 14.89], [5.8, 6.46, 14.88], [2.05, 8.28, 15.24], [7.82, 7.79, 15.23], [4.49, 0.46, 15.23], [1.63, 2.46, 16.48], [2.46, 5.85, 16.52], [2.09, 0.04, 16.6], [0.04, 5.74, 16.91], [4.05, 2.5, 17.08], [7.87, 4.44, 16.98], [4.44, 3.79, 17.04], [6.16, 8.04, 17.97], [5.74, 5.8, 17.19], [6.58, 2.42, 17.26], [3.74, 0.5, 18.4], [0.36, 7.82, 18.39], [6.35, 0.65, 19.03], [3.71, 6.28, 19.14], [1.29, 2.37, 19.15], [2.38, 5.88, 19.07], [1.78, 1.3, 19.83], [1.74, 2.07, 33.35], [2.56, 7.82, 31.68], [1.74, 2.05, 29.8], [2.56, 7.81, 27.93], [1.74, 2.06, 26.07], [2.52, 7.78, 24.41], [2.0, 2.1, 22.46], [2.34, 7.51, 20.98], [3.38, 5.35, 33.35], [4.21, 2.89, 31.68], [3.39, 5.34, 29.8], [4.21, 2.88, 27.93], [3.39, 5.35, 26.07], [4.32, 2.89, 24.28], [3.45, 5.19, 22.61], [3.67, 3.78, 19.44], [6.67, 3.71, 33.35], [7.5, 1.24, 31.68], [6.67, 3.7, 29.8], [7.5, 1.24, 27.93], [6.67, 3.7, 26.07], [7.54, 1.24, 24.27], [6.4, 4.19, 21.96], [7.53, 1.68, 20.75], [8.31, 7.0, 33.35], [0.92, 4.53, 31.68], [8.32, 6.99, 29.8], [0.92, 4.53, 27.93], [8.32, 6.99, 26.07], [0.79, 4.53, 24.0], [8.01, 6.94, 22.28], [0.39, 4.65, 19.33], [5.03, 0.42, 33.35], [5.85, 6.18, 31.68], [5.03, 0.41, 29.8], [5.85, 6.17, 27.93], [5.03, 0.42, 26.07], [5.82, 6.22, 24.31], [4.93, 0.51, 22.5], [5.74, 6.78, 20.32]], "largest_force_eV_per_A": 0.078}, "notes_on_the_results": {"warnings": ["The joined cell has rearranged, moving an atom of Tb in TbHg by 1.5 Å, and another search could end elsewhere.", "The crystals have begun to react or mix, and the values include that. These atoms have lost at least half of their shortest bonds to their own crystal, and are bonded to the other: 1 Tb of TbHg (from Hg to C)."]}, "run_times": ["structure search with the learned potential PET-MAD and D3 (100 atoms): 515 s on 16 vCPUs (AMD EPYC).", "r²SCAN+rVV10 relaxation of a slab in our DFT code, 6 runs (60 to 100 atoms): 69 to 449 s each on 16 vCPUs (AMD EPYC, Intel Xeon).", "r²SCAN+rVV10 single point of a slab in our DFT code, 6 runs (60 to 100 atoms): 30 to 482 s each on 16 vCPUs (AMD EPYC, Intel Xeon).", "r²SCAN+rVV10 relaxation of a slab in our DFT code (40 atoms): 142 s on 16 vCPUs (AMD EPYC).", "r²SCAN+rVV10 single point of a slab in our DFT code (40 atoms): 122 s on 16 vCPUs (AMD EPYC)."]}